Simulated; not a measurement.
{"formula": "Ce3Ga", "space_group": "Pm-3m", "property": "relaxed structure and formation energy", "method": {"name": "r²SCAN", "program": "dft", "known_error": "On alloys and other crystals with few anions or none in our tests, it missed measured formation enthalpies by 0.05 eV per atom and volumes by 1.5% on average."}, "notes": ["A learned potential took the relaxation's first steps, and DFT finished it. No distortion of lower symmetry was looked for, except any that an order of spins or orbitals brings, so the crystal may be unstable against one.", "The hull is built from a list of measured and predicted phases of these elements, in the same method. Most of those were relaxed by a learned potential and then loosely by DFT, which in a few left the potential's cell as it was.", "The states at the Fermi level are averaged over about 0.1 eV.", "The formation energy is relative to fcc Ce and α-Ga.", "r²SCAN leaves the 4f electron of trivalent Ce at the Fermi level, which can make an insulator a metal. A partly filled 4f shell has several states in r²SCAN, and a calculation can end in one that is up to 0.1 eV per atom above the lowest.", "r²SCAN can give a metal moments that are too large, or that the real one lacks, and can choose the wrong order.", "The moment on Ce is the spin alone, without the orbital moment, which opposes the spin and is usually larger."], "structure": {"cell": {"a": 4.7}, "sites": [["Ce", "3c", 0, 0.5, 0.5], ["Ga", "1a", 0, 0, 0]], "relaxed_in": "r²SCAN", "before_relaxation": {"source": "a calculated one from the Materials Project", "space_group": "Pm-3m", "cell": {"a": 4.696}, "sites": [["Ce", "3c", 0, 0.5, 0.5], ["Ga", "1a", 0, 0, 0]]}}, "values": {"formation_energy_eV_per_atom": -0.333, "energy_above_hull_meV_per_atom": 3, "cohesive_energy_eV_per_atom": 4.02, "band_gap_eV": 0.0, "states_at_fermi_level_per_eV_per_atom": 1.59, "unenhanced_sommerfeld_coefficient_mJ_per_K2_per_mol_of_atoms": 3.75, "density_g_per_cm3": 7.84, "volume_Å3_per_atom": 25.96, "magnetic_order": "ferromagnetic", "kind_of_order_is_decided_in_this_method": true, "net_moment_μB_per_formula_unit": 3.97, "dimensions_of_bonding": 3, "is_polar": false, "nearest_neighbours_Å": {"Ce–Ce": 3.32, "Ce–Ga": 3.32}, "neighbours": {"Ce": "8 Ce at 3.32 Å and 4 Ga at 3.32 Å [cuboctahedron]", "Ga": "12 Ce at 3.32 Å [cuboctahedron]"}, "lowest_mixture_of_other_formulas": [{"formula": "Ce2Ga", "space_group": "Pnma", "share_of_atoms": 0.75, "formation_energy_eV_per_atom": -0.448, "structure_is_from": "OQMD"}, {"formula": "Ce", "share_of_atoms": 0.25}], "energy_above_that_mixture_meV_per_atom": 3}, "notes_on_the_results": {"notes": ["Learned potentials relaxed some other structures of this formula and put them higher, and DFT didn't calculate them, so one may still be lower. The nearest are in space groups P2_1/m and P6_3/mmc, and are estimated to lie about 25 and 40 meV per atom higher.", "The relaxed crystal is itself among the listed phases, one from the Materials Project, and the Materials Project or the COD lists a sample in its space group."]}, "run_times": {"relaxation_and_ground_state": ["r²SCAN single point, 9 runs: from 6 s (4 atoms, 500 k-points, light settings) to 93 s (8 atoms, 432 k-points, spin-polarised) on 4 vCPUs (AMD EPYC), summing to 5.0 min.", "r²SCAN single point (16 atoms, 108 k-points, spin-polarised, light settings): 41 s on 16 vCPUs (AMD EPYC).", "r²SCAN relaxation (4 atoms, 500 k-points, spin-polarised, 7 steps): 74 s on 4 vCPUs (AMD EPYC).", "r²SCAN relaxation, 2 runs (spin-polarised): 29 s (4 atoms, 2,048 k-points, 3 steps) and 63 s (8 atoms, 192 k-points, 4 steps) on 16 vCPUs (AMD EPYC).", "r²SCAN single point with band energies (4 atoms, 2,048 k-points, bands at 85 k-points, spin-polarised): 64 s on 4 vCPUs (AMD EPYC).", "Together these used 65 vCPU-minutes."]}}